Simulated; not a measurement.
{"formula": "LaCoSb2", "space_group": "I4/mmm", "property": "Mössbauer parameters", "of": {"nucleus": "121Sb"}, "method": {"name": "r²SCAN", "program": "dft", "known_error": "In our tests its isomer shifts missed 16 measured ones by 0.5 mm/s on average, and its quadrupole couplings missed 83 measured ones of various elements, three of them Sb's, by 10% in the median."}, "notes": ["The parameters are for atoms at rest. Velocities are for the γ ray of 37.13 keV. The coupling is eQVzz, for the ground level's tabulated quadrupole moment Q of −543 mb (Stone, IAEA, INDC(NDS)-0833, 2021). A site's number counts its element's sites in the structure's order.", "The hyperfine field rests on the calculated magnetic order, leaves out its orbital and dipolar parts, and isn't given as a value. At Sb in Pd₂MnSb it was 15% too large (Phys. Rev. C 13, OSTI 7362589).", "The isomer shift is against InSb, from the density at the nucleus by a straight line that is fitted to the measured shifts of 16 sites. In our tests that line put InSb itself at +0.47 mm/s, and not at zero. How well it ranks similar crystals hasn't been tested.", "Spin–orbit coupling is left out, which can move the gradients at and beside Sb. In our tests it moved some heavy elements' by next to nothing, and Bi's in Bi₂Se₃ by over half.", "The gradients are those of the magnetic state, whose order, uneven filling of the orbitals or slight distortion can give a site a gradient or an asymmetry that the structure's symmetry forbids.", "Where the asymmetry is near 1, the signs and Vzz's axis say little.", "A range runs over a site's atoms, which the magnetic state makes differ.", "The remaining notes are on the crystal's structure and ground state.", "r²SCAN puts the magnetic metals Cr, Fe and Co too low in energy beside many of their compounds, so one that has been made can seem unstable, most of all where that element is among its competing phases.", "r²SCAN can give a metal moments that are too large, or that the real one lacks, and can choose the wrong order."], "caution": "The crystal's structure or ground state is in some doubt; see the notes after the results.", "values": {"sites": {"Sb1": {"isomer_shift_mm_per_s": -1.26, "quadrupole_coupling_mm_per_s": 17.67, "Vzz_1e21_V_per_m2": -40.3, "asymmetry": 0.31, "Vzz_axis": "along c", "contact_hyperfine_field_T": null}, "Sb2": {"isomer_shift_mm_per_s": {"from": 1.52, "to": 1.6}, "quadrupole_coupling_mm_per_s": {"from": -1.51, "to": -1.37}, "Vzz_1e21_V_per_m2": {"from": 3.12, "to": 3.44}, "asymmetry": {"from": 0.16, "to": 0.92}, "Vzz_axis": "along c", "contact_hyperfine_field_T": null}}, "mean_isomer_shift_mm_per_s": 0.15}, "structure": {"cell": {"a": 4.437, "c": 20.13}, "sites": [["La", "4e", 0, 0, 0.1294], ["Co", "4d", 0, 0.5, 0.25], ["Sb", "4c", 0, 0.5, 0], ["Sb", "4e", 0, 0, 0.3135]], "relaxed_in": "r²SCAN", "starting_structure": "a calculated one from the Alexandria database"}, "ground_state": {"method": "r²SCAN", "program": "dft", "energy_above_hull_meV_per_atom": 95, "magnetic_order": "antiferromagnetic"}, "notes_on_the_results": {"notes": ["At Sb1 the calculation gives a contact hyperfine field of size 3.1 T.", "At Sb2 the calculation gives a contact hyperfine field of size 0.0 to 5.4 T.", "By Löwdin's projections, Sb1's valence shell holds 1.69 s and 3.42 p electrons, of which the p orbital along the axis of Vzz holds 1.40 electrons, and the two across it 1.01 each on average; Sb2's valence shell holds 1.55 s and 3.73 p electrons, of which the p orbital along the axis of Vzz holds 1.24 electrons, and the two across it 1.25 each on average. These counts move charge from anions to cations, so they compare only between sites with like neighbours, and to about 0.03 electron. In our tests such counts followed large changes of a gradient, but not always those of about 10%. In a few test crystals an s electron was worth about −19 mm/s of shift, and a p electron +1.", "The remaining notes are on the crystal's structure and ground state.", "Another structure of this formula, one from the Materials Project in space group P4/nmm, lies 5 meV per atom below the crystal.", "In its magnetic order, a distortion strains the crystal by up to 0.3% and shifts atoms by up to 0.04 Å, which is averaged out in the structure that is given."]}, "run_times": {"this_property": ["r²SCAN single point with electric field gradients, 2 runs (32 atoms, spin-polarised): 1.7 min (80 k-points) and 2.0 min (144 k-points) on 16 vCPUs (AMD EPYC).", "r²SCAN single point (32 atoms, 128 k-points, spin-polarised): 4.4 min on 16 vCPUs (Intel Xeon).", "Together these used 2.1 vCPU-hours."]}}